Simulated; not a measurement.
{"formula": "RbLiTeI6", "space_group": "P312", "property": "Bader charges", "method": {"name": "r²SCAN+rVV10, with Bader's analysis of the density", "program": "our DFT code", "known_error": "In our tests on over 100 crystals, our DFT code's and VASP's mean charges of an element differed by 0.01 e in the median, and by about 0.3 e at most, in perchlorates, where our DFT code's match a calculation with all the electrons."}, "notes": ["A Bader charge is not an oxidation state: in a salt it's usually smaller, and in an alloy it also counts how the atoms share the space.", "Our own script averages the atoms' charges, and gives any maximum of the density on a bond between two like atoms of a non-metal or metalloid to those atoms.", "The values leave out spin–orbit coupling.", "The remaining notes are on the crystal's structure and ground state.", "The gap of a halide in r²SCAN+rVV10 is typically 25 to 35% too narrow, by our tests.", "With spin–orbit coupling a gap in r²SCAN+rVV10 is usually too narrow, so it needn't be nearer the real one than the gap without."], "values": {"mean_charges_e": {"Rb": 0.83, "Li": 0.9, "Te": 0.95, "I": -0.45}, "mean_basin_volumes_Å3": {"Rb": 30.3, "Li": 4.1, "Te": 23.4, "I": 53.6}}, "structure": {"cell": {"a": 7.612, "c": 7.787}, "sites": [["Rb", "1a", 0, 0, 0], ["Li", "1d", "1/3", "2/3", 0.5], ["Te", "1f", "2/3", "1/3", 0.5], ["I", "6l", 0.371, -0.0013, 0.7202]], "relaxed_in": "r²SCAN+rVV10", "starting_structure": "a calculated one from the Alexandria database"}, "ground_state": {"method": "r²SCAN+rVV10", "program": "our DFT code", "energy_above_hull_meV_per_atom": 67, "magnetic_order": "none"}, "notes_on_the_results": {"notes": ["The basins leave out 3% of the cell, where the density is under 0.001 electrons per bohr³."]}, "run_times": {"this_property": ["Our DFT code, r²SCAN+rVV10 single point with Bader charges (9 atoms, 5×5×5 k-mesh): 41 s on 4 vCPUs (Intel Xeon)."]}}